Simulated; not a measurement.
{"formula": "C31H34Co3O6P3", "space_group": "P1", "property": "relaxed structure and formation energy", "method": {"name": "r²SCAN+rVV10", "program": "dft", "known_error": "On molecular and organic crystals with hydrogen in our tests, none with a Hubbard U, it put 14 formation energies 0.1 eV per atom below their measured enthalpies, and made volumes 5% too small, on average. Its competing phases and elements may have used any of our builds. Put on one zero, their energies agreed within 0.13 meV per atom in nine of ten, but about one magnetic run in fifty ended in another state."}, "notes": ["The hull is built from a list of measured and predicted phases of these elements, in the same method. Most of those were relaxed by a learned potential and then loosely by DFT, which in a few left the potential's cell as it was.", "In our tests the cohesive energies of 22 transition metals missed by 0.4 eV per atom on average, and a compound carries its elements' errors in proportion.", "The formation energy leaves out zero-point energy, which matters with so much hydrogen.", "The cohesive energy is relative to free atoms, and not to free molecules.", "An organic compound can lie far above the hull and still keep, since its bonds change only over high barriers.", "The groups are judged by their atoms' distances, and leave out bonds to metals.", "A label such as Co1 counts that element's sites, in the structure's order.", "Our list of phases has no other structure of this formula, so none was compared.", "In a crystal of molecules, the gap in r²SCAN+rVV10 was typically 35 to 45% narrower than by G₀W₀ in our tests."], "caution": "Some of these results are doubtful; see the notes after them.", "values": {"formation_energy_eV_per_atom": -0.19, "energy_above_hull_meV_per_atom": 220, "cohesive_energy_eV_per_atom": 4.88, "band_gap_eV": 2.42, "gap_is_direct": true, "least_direct_gap_eV": 2.42, "density_g_per_cm3": 1.61, "volume_Å3_per_atom": 10.36, "magnetic_order": "none", "covalent_groups_of_non_metals_per_formula_unit": {"C8H11P": 3, "CH": 1, "CO": 6}, "dimensions_of_bonding": 0, "is_polar": true, "nearest_neighbours_Å": {"H–C": 1.08, "C–O": 1.15, "C–C": 1.39, "Co–C": 1.74, "C–P": 1.82}, "neighbours": {"Co1, Co2 and Co3": "4 C at 1.74 to 1.96 Å, 1 P at 2.14 Å and 2 Co at 2.42 to 2.43 Å", "H1, H2, H3, H4, H5, H6, H7, H8, H9, H10, H11, H12, H13, H14, H15, H16, H17, H18, H19, H20, H21, H22, H23, H24, H25, H26, H27, H28, H29, H30, H31, H32, H33 and H34": "1 C at 1.08 to 1.09 Å", "C1, C2, C3, C17, C18 and C23": "3 H at 1.09 Å and 1 P at 1.82 Å", "C4, C29 and C30": "1 O at 1.17 to 1.18 Å and 2 Co at 1.88 to 1.96 Å", "C5, C6 and C31": "1 O at 1.15 to 1.16 Å and 1 Co at 1.74 to 1.75 Å (O–C–Co 174 to 179°)", "C7, C8, C9, C10, C11, C12, C14, C15, C16, C19, C20, C21, C22, C25 and C28": "1 H at 1.08 to 1.09 Å and 2 C at 1.39 to 1.40 Å (C–C–C 120 to 121°)", "C13, C24 and C26": "2 C at 1.40 Å (119° apart) and 1 P at 1.82 Å", "C27": "1 H at 1.09 Å and 3 Co (1 at 1.89 and 2 at 1.90 Å)", "P1, P2 and P3": "3 C at 1.82 Å and 1 Co at 2.14 Å", "O1, O2, O3, O4, O5 and O6": "1 C at 1.15 to 1.18 Å"}, "lowest_mixture_of_other_formulas": [{"formula": "CH4", "space_group": "I-43m", "share_of_atoms": 0.524, "formation_energy_eV_per_atom": -0.258, "structure_is_from": "the Materials Project"}, {"formula": "C", "share_of_atoms": 0.298}, {"formula": "CoH2P2O7", "space_group": "C2/c", "share_of_atoms": 0.134, "formation_energy_eV_per_atom": -1.898, "structure_is_by_analogy": true}, {"formula": "Co2P", "space_group": "Fm-3m", "share_of_atoms": 0.033, "formation_energy_eV_per_atom": -0.465, "structure_is_by_analogy": true}, {"formula": "CoP", "space_group": "Pnma", "share_of_atoms": 0.011, "formation_energy_eV_per_atom": -0.53, "structure_is_from": "the Materials Project"}], "energy_above_that_mixture_meV_per_atom": 220}, "structure": {"cell": {"a": 9.81, "b": 10.08, "c": 10.166, "alpha": 113.28, "beta": 114.48, "gamma": 95.73}, "sites": [["Co", "1a", 0.0081, 0.0091, 0.002], ["Co", "1a", 0.0593, 0.8212, 0.0933], ["Co", "1a", 0.9051, 0.978, 0.1708], ["H", "1a", 0.0081, 0.377, 0.7435], ["H", "1a", 0.0306, 0.3689, 0.016], ["H", "1a", 0.0365, 0.5242, 0.1829], ["H", "1a", 0.0867, 0.1605, 0.7758], ["H", "1a", 0.1352, 0.9894, 0.7338], ["H", "1a", 0.1772, 0.5429, 0.8689], ["H", "1a", 0.1985, 0.5359, 0.1474], ["H", "1a", 0.1976, 0.6983, 0.4394], ["H", "1a", 0.2697, 0.5132, 0.5403], ["H", "1a", 0.3341, 0.9734, 0.627], ["H", "1a", 0.3352, 0.2253, 0.5956], ["H", "1a", 0.4262, 0.5201, 0.3351], ["H", "1a", 0.4611, 0.2945, 0.4545], ["H", "1a", 0.4719, 0.6047, 0.827], ["H", "1a", 0.4785, 0.7454, 0.1201], ["H", "1a", 0.4828, 0.0406, 0.1727], ["H", "1a", 0.5348, 0.0668, 0.9165], ["H", "1a", 0.4912, 0.318, 0.8971], ["H", "1a", 0.5683, 0.366, 0.219], ["H", "1a", 0.5675, 0.7792, 0.5664], ["H", "1a", 0.6252, 0.6647, 0.0935], ["H", "1a", 0.6483, 0.1685, 0.2062], ["H", "1a", 0.6566, 0.0326, 0.72], ["H", "1a", 0.6738, 0.8108, 0.2884], ["H", "1a", 0.6724, 0.1037, 0.3496], ["H", "1a", 0.7027, 0.0383, 0.5705], ["H", "1a", 0.7389, 0.45, 0.6101], ["H", "1a", 0.7577, 0.7513, 0.8472], ["H", "1a", 0.7705, 0.4709, 0.0536], ["H", "1a", 0.8086, 0.188, 0.779], ["H", "1a", 0.8592, 0.4696, 0.3462], ["H", "1a", 0.9822, 0.003, 0.5715], ["H", "1a", 1.0029, 0.7296, 0.5789], ["H", "1a", 1.0042, 0.5394, 0.7143], ["C", "1a", 0.0383, 0.0366, 0.7025], ["C", "1a", 0.0485, 0.501, 0.8058], ["C", "1a", 0.0702, 0.4927, 0.0879], ["C", "1a", 0.1299, 0.8696, 0.9665], ["C", "1a", 0.1736, 0.1618, 0.0875], ["C", "1a", 0.252, 0.8613, 0.246], ["C", "1a", 0.2874, 0.7376, 0.5655], ["C", "1a", 0.3274, 0.6347, 0.6224], ["C", "1a", 0.3634, 0.8929, 0.6718], ["C", "1a", 0.4417, 0.6868, 0.7852], ["C", "1a", 0.4769, 0.9453, 0.8349], ["C", "1a", 0.4581, 0.2941, 0.6649], ["C", "1a", 0.5158, 0.8426, 0.8937], ["C", "1a", 0.5287, 0.3328, 0.5857], ["C", "1a", 0.5521, 0.5665, 0.3874], ["C", "1a", 0.5457, 0.3461, 0.8338], ["C", "1a", 0.6033, 0.7691, 0.1559], ["C", "1a", 0.6097, 0.0711, 0.2187], ["C", "1a", 0.6328, 0.4793, 0.3233], ["C", "1a", 0.6327, 0.7128, 0.5191], ["C", "1a", 0.6864, 0.4209, 0.6742], ["C", "1a", 0.7038, 0.4337, 0.9226], ["C", "1a", 0.7521, 0.0654, 0.6994], ["C", "1a", 0.7765, 0.4703, 0.8432], ["C", "1a", 0.7955, 0.5378, 0.3946], ["C", "1a", 0.7953, 0.7744, 0.5879], ["C", "1a", 0.8644, 0.8364, 0.9586], ["C", "1a", 0.8766, 0.6846, 0.5267], ["C", "1a", 0.8942, 0.1228, 0.0861], ["C", "1a", 0.973, 0.8343, 0.2369], ["C", "1a", 0.9905, 0.1309, 0.3699], ["P", "1a", 0.6632, 0.9128, 0.108], ["P", "1a", 0.8973, 0.9698, 0.7533], ["P", "1a", 0.9858, 0.5784, 0.9577], ["O", "1a", 0.0437, 0.2377, 0.4973], ["O", "1a", 0.2072, 0.8409, 0.9033], ["O", "1a", 0.2865, 0.2545, 0.1336], ["O", "1a", 0.3798, 0.8864, 0.3441], ["O", "1a", 0.8461, 0.2264, 0.0955], ["O", "1a", 0.971, 0.7817, 0.3207]], "relaxed_in": "r²SCAN+rVV10", "before_relaxation": {"source": "a measured one from the Crystallography Open Database", "space_group": "P1", "cell": {"a": 10.122, "b": 10.467, "c": 10.507, "alpha": 115.35, "beta": 115.6, "gamma": 94.38}, "sites": [["Co", "1a", 0, 0, 0], ["Co", "1a", 0.0523, 0.8178, 0.0867], ["Co", "1a", 0.9017, 0.9736, 0.1652], ["H", "1a", 0.0122, 0.3962, 0.7435], ["H", "1a", 0.0432, 0.3889, 0.0005], ["H", "1a", 0.0559, 0.5225, 0.1551], ["H", "1a", 0.0808, 0.136, 0.7903], ["H", "1a", 0.0971, 0.9772, 0.7114], ["H", "1a", 0.1463, 0.5466, 0.8418], ["H", "1a", 0.189, 0.5325, 0.1174], ["H", "1a", 0.2049, 0.6952, 0.4644], ["H", "1a", 0.2822, 0.5361, 0.5492], ["H", "1a", 0.3259, 0.9467, 0.6386], ["H", "1a", 0.3738, 0.2451, 0.6234], ["H", "1a", 0.4519, 0.5212, 0.3398], ["H", "1a", 0.4721, 0.2965, 0.4896], ["H", "1a", 0.4719, 0.6254, 0.8193], ["H", "1a", 0.4995, 0.7581, 0.1178], ["H", "1a", 0.5115, 0.037, 0.1905], ["H", "1a", 0.5204, 0.0398, 0.9066], ["H", "1a", 0.5299, 0.3381, 0.9032], ["H", "1a", 0.5743, 0.3839, 0.2302], ["H", "1a", 0.5803, 0.7607, 0.5566], ["H", "1a", 0.6235, 0.6866, 0.0936], ["H", "1a", 0.6317, 0.1468, 0.1966], ["H", "1a", 0.6634, 0.0185, 0.7147], ["H", "1a", 0.6679, 0.8159, 0.2677], ["H", "1a", 0.6838, 0.1085, 0.3362], ["H", "1a", 0.7036, 0.0281, 0.5901], ["H", "1a", 0.7196, 0.4366, 0.6193], ["H", "1a", 0.7667, 0.7568, 0.8548], ["H", "1a", 0.7871, 0.4714, 0.0359], ["H", "1a", 0.7923, 0.1584, 0.7741], ["H", "1a", 0.8377, 0.4804, 0.3388], ["H", "1a", 0.9698, 0.0212, 0.602], ["H", "1a", 0.9733, 0.7244, 0.5621], ["H", "1a", 0.9814, 0.5254, 0.7083], ["C", "1a", 0.0254, 0.0323, 0.7088], ["C", "1a", 0.0372, 0.5025, 0.7919], ["C", "1a", 0.0792, 0.4956, 0.0695], ["C", "1a", 0.1272, 0.8689, 0.9696], ["C", "1a", 0.1613, 0.1566, 0.1008], ["C", "1a", 0.242, 0.8629, 0.2419], ["C", "1a", 0.2844, 0.7319, 0.5717], ["C", "1a", 0.3282, 0.6385, 0.6224], ["C", "1a", 0.3554, 0.8815, 0.6758], ["C", "1a", 0.4428, 0.6922, 0.7847], ["C", "1a", 0.4711, 0.9374, 0.8369], ["C", "1a", 0.4768, 0.3024, 0.6799], ["C", "1a", 0.5135, 0.8437, 0.8946], ["C", "1a", 0.5355, 0.3331, 0.6015], ["C", "1a", 0.5569, 0.5623, 0.3836], ["C", "1a", 0.57, 0.3563, 0.8457], ["C", "1a", 0.607, 0.7775, 0.1516], ["C", "1a", 0.6173, 0.0699, 0.2207], ["C", "1a", 0.6293, 0.4808, 0.3194], ["C", "1a", 0.6336, 0.7058, 0.5133], ["C", "1a", 0.684, 0.4156, 0.6785], ["C", "1a", 0.7231, 0.4374, 0.9248], ["C", "1a", 0.7452, 0.0523, 0.7018], ["C", "1a", 0.784, 0.4693, 0.8423], ["C", "1a", 0.787, 0.5383, 0.3836], ["C", "1a", 0.7901, 0.7704, 0.5808], ["C", "1a", 0.8621, 0.8326, 0.9551], ["C", "1a", 0.8677, 0.6847, 0.5167], ["C", "1a", 0.8908, 0.1162, 0.0878], ["C", "1a", 0.9731, 0.8337, 0.2313], ["C", "1a", 0.9958, 0.1211, 0.3697], ["P", "1a", 0.6642, 0.9144, 0.1057], ["P", "1a", 0.8891, 0.9612, 0.752], ["P", "1a", 0.9839, 0.5769, 0.9475], ["O", "1a", 0.0561, 0.22, 0.5025], ["O", "1a", 0.2039, 0.8409, 0.9132], ["O", "1a", 0.2674, 0.2563, 0.1666], ["O", "1a", 0.367, 0.8899, 0.3402], ["O", "1a", 0.8504, 0.2215, 0.1036], ["O", "1a", 0.976, 0.7907, 0.3158]]}}, "measured": ["Measured at an unlisted temperature: a = 10.122 Å, b = 10.467 Å, c = 10.507 Å, α = 115.35°, β = 115.60° and γ = 94.38° (Moberg et al., Dalton Transactions, 2008; COD 7003629). The relaxed volume is 7.2% smaller. In the measured cell, the relaxed fractional coordinates put the farthest atom 0.46 Å from its measured place. One C atom's nearest O in the measured crystal lies at 1.15 Å, and in the relaxed one those two lie 1.17 Å apart. Either the calculation or the measurement may be at fault, since published coordinates are often much less sure than the cell."], "notes_on_the_results": {"notes": ["DFT reaches this structure both by itself and after a learned potential has taken the relaxation's first steps. No distortion of lower symmetry was looked for, except any that an order of spins or orbitals brings, so the crystal may be unstable against one.", "The crystal's relaxation moved far from the starting structure.", "Its volume ends 7% smaller than in the measured structure from which it began. The calculation leaves out thermal and zero-point expansion.", "The strongest bonds, judged by their lengths, form separate Co₃H₃₄C₃₁P₃O₆ groups, and the shortest contact between those is H–H at 2.19 Å. Between atoms other than H it is C–O at 3.04 Å.", "The formation energy is relative to ferromagnetic fcc Co (lower in r²SCAN+rVV10 than its usual form), H₂ molecules, graphite, black P (measured enthalpies usually start from red P or else from white P, which lies higher) and O₂ molecules.", "The Co₂P in the mixture lies 40 meV per atom below a measured form, which is in space group Pnma (COD 9009202).", "No moments survive from a start with parallel spins.", "The band gap is direct, at the zone-boundary point k = (0.5, 0, −0.5). The conduction bands are as low at the zone-boundary point k = (0.5, 0.5, −0.5), to within 0.01 eV. Here k is in the reciprocal axes of the conventional cell."]}, "run_times": {"relaxation_and_ground_state": ["The learned potential PET-OMat, first guess at the structure, which DFT may not use (77 atoms): 41 s on 4 vCPUs (Intel Xeon).", "r²SCAN+rVV10 single point, 4 runs (77 atoms, 18 k-points, spin-polarised): 40 to 51 s each on 16 vCPUs (AMD EPYC), summing to 2.9 min.", "r²SCAN+rVV10 relaxation, 4 runs (77 atoms): from 22 s (18 k-points, 2 steps) to 76 s (18 k-points, 11 steps) on 16 vCPUs (AMD EPYC), summing to 3.0 min.", "r²SCAN+rVV10 single point with band energies, 2 runs (77 atoms, 18 k-points): 74 s (bands at 46 k-points) and 93 s (bands at 68 k-points) on 16 vCPUs (AMD EPYC).", "Together these used 2.4 vCPU-hours."]}}